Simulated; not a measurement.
{"formula": "GdIr2", "space_group": "Fd-3m", "property": "relaxed structure and ground state", "method": {"name": "r²SCAN", "program": "dft", "spin_orbit_shift_from": {"band gap": "r²SCAN+SOC", "formation energy": "r²SCAN+SOC"}, "in_general": "The crystal is relaxed with density functional theory in a plane-wave PAW code, using r²SCAN, a meta-GGA functional, with spin. DFT starts from a learned potential's guess (PET-MAD or PET-OMat) where that lies near the starting structure, and from the starting structure too where the guess goes far. A few collinear magnetic orders are tried wherever a moment survives, and the relaxation keeps the starting symmetry unless such an order lowers it. All this is at 0 K, for perfectly ordered crystals, without zero-point energy, spin–orbit coupling, a Hubbard U or long-range dispersion forces."}, "values": {"volume_Å3_per_atom": 18.04, "density_g_per_cm3": 16.62, "formation_energy_eV_per_atom": -0.828, "cohesive_energy_eV_per_atom": 6.92, "band_gap_eV": 0.0, "formation_energy_with_spin_orbit_eV_per_atom": -0.838, "band_gap_with_spin_orbit_eV": 0.0, "magnetic_order": "ferromagnetic", "net_spin_moment_μB_per_formula_unit": 7.05, "largest_atomic_spin_moment_μB": 7.11}, "structure": {"origin_choice": 2, "cell": {"a": 7.565}, "sites": [["Gd", "8a", 0.125, 0.125, 0.125], ["Ir", "16d", 0.5, 0.5, 0.5]], "relaxed_in": "r²SCAN", "starting_structure": "a measured one from the Crystallography Open Database", "before_relaxation": {"space_group": "Fd-3m", "origin_choice": 2, "cell": {"a": 7.55}, "sites": [["Gd", "8a", 0.125, 0.125, 0.125], ["Ir", "16d", 0.5, 0.5, 0.5]]}}, "measured": ["Measured at an unlisted temperature: a = 7.550 Å (Compton and Matthias, Acta Crystallographica 12, 651, 1959; COD 2310173). The relaxed volume is 0.6% larger."], "notes_on_the_results": {"notes": ["Relaxed GdIr₂: space group Fd-3m, 6 atoms in the primitive cell, 18.04 Å³ per atom, 16.62 g/cm³", "Neighbours: Gd has 12 Ir at 3.14 Å and 4 Gd at 3.28 Å. Ir has 6 Ir at 2.67 Å and 6 Gd at 3.14 Å [icosahedron].", "Formation energy: −0.828 eV per atom, from ferromagnetic hcp Gd (space group P6_3/mmc) and fcc Ir (space group Fm-3m).", "Cohesive energy: 6.92 eV per atom, from free atoms. The elements' own are Gd 4.02, Ir 7.12. The calculated values leave out spin–orbit coupling, which lowers the cohesive energy of this crystal by 0.48 eV per atom, to 6.44. That estimate combines the change in its formation energy with those in the elements' own cohesive energies.", "Magnetism: ferromagnetic, with a net moment of 7.05 μB per formula unit (μ₀M = 1.518 T). The moments within atomic spheres, whose radii are about 0.4 of each atom's shortest bond and so grow with it, are Gd 7.11, Ir −0.11 μB.", "This is the lowest state found from six collinear starts. On the structure relaxed from parallel spins, rougher runs with fewer k-points give the states these energies in meV per Gd, by the share of Gd–Gd pairs that are opposed: parallel, 0; 3/4 at 3.28 Å and 1/4 at 6.27 Å, +17.8; 1/4 at 3.28 Å and 3/4 at 6.27 Å, +21; 1/4 at 3.28 Å and 7/12 at 6.27 Å, +21; all at 3.28 Å and all at 6.27 Å, +24. With the full k-points, and relaxed only where that promised a gain, the best other state lies 18.3 meV per Gd higher. The list leaves out further states, from +24 up.", "Band gap (r²SCAN): none, so it is a metal. The density of states at the Fermi level, averaged over about 0.1 eV, is 0.45 per eV per atom. Its spin polarisation is 14%, in favour of the majority spin.", "In r²SCAN it is a metal with spin–orbit coupling and without it. The coupling raises the density of states at the Fermi level by 0.22 per eV per atom, to 0.67.", "Spin moments in μB with the coupling (and without it, on the same k-mesh), started from the ground state's own along c: Gd 7.08 (7.11), net 6.97 (7.00) per formula unit. Orbital moments aren't counted.", "In r²SCAN the coupling lowers the formation energy by 0.010 eV per atom, to −0.838."]}, "run_times": {"this_calculation": ["r²SCAN single point, 9 runs (spin-polarised): from 9 s (6 atoms, 5×5×5 k-mesh) to 47 s (12 atoms, 256 k-points, light settings) on 4 vCPUs (AMD EPYC), summing to 3.4 min.", "r²SCAN single point, 3 runs (spin-polarised): from 13 s (12 atoms, 216 k-points, light settings) to 85 s (24 atoms, 108 k-points, light settings) on 16 vCPUs, summing to 1.9 min.", "r²SCAN relaxation (6 atoms, 7×7×7 k-mesh, spin-polarised, 4 steps): 15 s on 4 vCPUs (AMD EPYC).", "r²SCAN single point with band energies (6 atoms, 1,024 k-points, bands at 72 k-points, spin-polarised): 34 s on 4 vCPUs (Intel Xeon).", "r²SCAN single point with density of states (6 atoms, 6×6×6 k-mesh, 12×12×12 k-mesh for the density of states, spin-polarised): 13 s on 4 vCPUs (Intel Xeon).", "r²SCAN+SOC single point with density of states (6 atoms, 6×6×6 k-mesh, 12×12×12 k-mesh for the density of states): 50 s on 16 vCPUs (AMD EPYC).", "Together these used 61 vCPU-minutes."]}}